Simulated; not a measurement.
{"formula": "MgIBr", "space_group": "C2/m", "property": "effective masses", "method": {"name": "r²SCAN+rVV10 without spin–orbit coupling or phonons, as the bare bands' conductivity masses, averaged over each edge's carriers at 300 K", "program": "The DFT code and BoltzTraP2 26.3.1", "known_error": "In our tests against HSE06 with spin–orbit coupling, r²SCAN's mean masses were 8% off for the electrons of 12 semiconductors and 13% off for the holes of nine, which were mostly too light."}, "notes": ["The layers lie in the bc plane.", "A carrier's mass is the harmonic mean over directions.", "The distance to the next band is the least at one k-point, among the states within 0.1 eV of the edge.", "Spin–orbit coupling on its heavy atoms can change the masses markedly.", "Coordinates of k are in the reciprocal axes of the conventional cell.", "The remaining notes are on the crystal's structure and ground state.", "The gap of a halide in r²SCAN+rVV10 is typically 25 to 35% too narrow, by our tests.", "With spin–orbit coupling a gap in r²SCAN+rVV10 is usually too narrow, so it needn't be nearer the real one than the gap without."], "caution": "Some of these results are doubtful; see the notes after them.", "structure": {"cell": {"a": 14.616, "b": 4.017, "c": 6.878, "beta": 114.5}, "sites": [["Mg", "4i", 0.2498, 0, 0.2416], ["I", "4i", 0.3792, 0, 0.6953], ["Br", "4i", 0.1413, 0, 0.819]], "relaxed_in": "r²SCAN+rVV10", "starting_structure": "a calculated one from the Alexandria database"}, "values": {"electron_mass_mₑ": 0.31, "electron_masses_by_direction_mₑ": {"at 3° from the normal to the bc plane": 0.39, "across that direction": 0.28}, "electron_mass_within_layers_mₑ": 0.28, "electron_density_of_states_mass_mₑ": 0.32, "effective_density_of_conduction_states_at_300_K_per_cm3": 4.5e+18, "conduction_bottom_at": "Γ", "distance_to_the_next_conduction_band_eV": 0.16, "hole_mass_mₑ": 0.99, "hole_masses_by_direction_mₑ": {"along b": 0.34, "at 10° from the normal to the ab plane": 15, "at 10° from a": 49}, "hole_mass_within_layers_mₑ": 0.67, "hole_density_of_states_mass_mₑ": 3.9, "effective_density_of_valence_states_at_300_K_per_cm3": 1.9e+20, "valence_top_at": "zone-boundary point k = (1, 0, 0)", "distance_to_the_next_valence_band_eV": 0.12}, "ground_state": {"method": "r²SCAN+rVV10", "program": "dft", "energy_above_hull_meV_per_atom": 10, "magnetic_order": "none"}, "notes_on_the_results": {"notes": ["With spin–orbit coupling the valence top is at Γ, so the holes' masses may differ from these.", "The remaining notes are on the crystal's structure and ground state.", "Learned potentials relaxed some other structures of this formula and put them higher, and DFT didn't calculate them, so one may still be lower."]}, "run_times": {"this_property": ["r²SCAN+rVV10 single point with band energies (6 atoms, 48 k-points, bands at 85 k-points): 15 s on 4 vCPUs (Intel Xeon).", "r²SCAN+rVV10 single point with band energies, 4 runs (6 atoms, 48 k-points): from 6 s to 11 s (both of those: bands at 320 k-points) on 16 vCPUs, summing to 38 s.", "BoltzTraP2, band interpolation and Boltzmann transport (6 atoms, 6 bands, 597 irreducible k-points): 6 s on 4 vCPUs (AMD EPYC).", "Together these used 12 vCPU-minutes."]}}